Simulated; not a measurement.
{"defect": "La in place of Si", "place": "0.9 Å into the 4H-SiC from interface 2, the C face, (000-1), of 4H-SiC under SiO₂", "stack": "SiO₂ on the polar faces of 4H-SiC", "series": ["an impurity on one Si site of 4H-SiC (at atom Si28) in a stack of SiO₂ on the polar faces of 4H-SiC, by its element"], "model": "The clean cell has 282 atoms and is 11.1 × 11.1 Å in the plane. It repeats 15 Å of 4H-SiC and 11 Å of amorphous SiO₂, with no vacuum. In the plane the 4H-SiC has r²SCAN's lattice constant (a = 3.078 Å). The film is one small, fully bonded network of about 2.2 g/cm³, which stands in for the glass. Interface 1 has 11 Si–O bonds to the film, with one C adatom on three Si. Interface 2 has eight C–Si and three C–O bonds to the film. The cell is one of 48 networks that were annealed by switching bonds under a model of springs, with eight H atoms on chosen sorts of site. The learned potential PET-MAD relaxed the lowest, and r²SCAN chose among eight for a low energy, a clean gap, a small field in the channel and a usual density. The cell was aged until 47 anneals and pushes with PET-MAD proposed nothing that r²SCAN put 0.01 eV lower. r²SCAN then relaxed its atoms and its period. A real interface has many local structures, and this is only one.", "method": "Plane-wave PAW DFT in our DFT code, with waves that fade out about a cutoff of 510 eV and end at 561, the one k-point (¼, ¼, ¼) and 0.01 eV of Gaussian smearing. The meta-GGA r²SCAN and the screened hybrid HSE06 each relaxed all the atoms, at a fixed lattice. The learned potential PET-MAD, which knows no charge, relaxed 44 starts near this site and proposed 10 forms. Rough neutral single points, and then the relaxed states' orbitals, suggested which charges could be stable with the Fermi level between about -1.6 and 4.7 eV on HSE06's scale below. No charge past ±4 was tried, nor past ±2 in a cell that differs from the clean one only by an O atom or an added H. r²SCAN relaxed the likeliest forms, and some that were built by rule, with the charge +4, +3, +2, +1, 0, −1, −2 or −3. In each charge that it held, it also relaxed any new form among the lowest two that another learned potential found from those forms and 32 or more distortions. That search had two rounds, whose starts and forms are counted together, repeats included. The second had more and other distortions, and handed up to twice as many forms to r²SCAN. In the end each charge's Gaussian was moved across the layers from the defect's centre, by its fitted dipole over that charge and by 4 Å at most. The dipole was fitted again there, and that correction is the one used unless it gave a lower energy. The forms were then ranked again. HSE06 relaxed the lowest of them and further starts, with the charge +2, +1, 0, −1, −2 or −3. Each charge's lowest state was then solved again, in every functional, with a free spin and a search for lower electronic states. A charge counts only if it stays at the defect. Its periodic images are removed by this study's own solution of Komsa and Pasquarello's model, with a Gaussian charge and a fitted dipole between layers of calculated permittivity, lined up at the far atoms. As a check, HSE06 relaxed each state again in a cell of twice the area, without that search. A layer's band edges are calculated apart, in the same functional on a k-mesh, and lined up by the potential at its inner atoms. They are the bulk material's, and lack a thin layer's confinement, though a monolayer's are those of the lone sheet. A crystal's have r²SCAN's shift from spin–orbit coupling, which nothing else has, and a glass's lie in the tails of its bands. No energy has vibrations or temperature.", "known_errors": "Against 10 measured levels of dangling bonds at Si and SiC under SiO₂, HSE06 was 0.58 eV off on average (28% of the gap). That failed our check, as it did no better between like cases than predicting no change. On Si its +1/0 levels were on average 0.31 eV too low (28%), and its 0/−1 levels 0.13 eV too high (12%). On SiC those of a C adatom over a second-layer C, which may not be the measured centre, were 2.01 eV too high (62%). On the hollow site, which was tried afterwards, its +1/0 level was 0.43 eV too low (13%), and its 0/−1 level 0.92 eV too high (28%). Against 46 measured levels of main-group defects in bulk crystals, placed in the middle of such stacks' channels, HSE06 gave a value for 43, and was 0.13 eV off on average (7% of the gap). That missed our marks, but beat predicting no change between like cases. Against 24 measured levels of transition metals placed likewise, HSE06 was 0.18 eV off on average (13% of the gap). That passed our check. Against 9 measured levels in insulators, which are less surely assigned, HSE06 gave a value for 7, and was 0.54 eV off on average (8% of the insulator's calculated gap), mostly too low. That missed our marks, but beat predicting no change between like cases. Against 36 measured valence offsets at insulators, HSE06 was 0.73 eV off on average (36% of their size), mostly too low. That missed our marks, but beat predicting no change between like cases. HSE06's isotropic hyperfine couplings were a median of 22% from 9 measured ones. That missed our marks, but beat predicting no change between like cases. This stack's HSE06 barrier for holes from 4H-SiC into amorphous SiO₂, at its (0001) face, is 0.64 eV (23%) under the median of 4 laboratories' measurements, which span 1.1 eV. This stack's HSE06 barrier for electrons from the valence edge of 4H-SiC into amorphous SiO₂, at its (0001) face, is 0.72 eV (12%) under one laboratory's measurement. A 4×4 k-mesh moved r²SCAN's formation energies of seven defects by up to 0.03 eV (about 1%) in a stack on Si that is 12 Å wide, and a Si vacancy's by 0.18 eV (about 5%) in one of 11 Å. The search for forms had one round unless the method says two, and it can miss a lower one, above all in a glass. After one round, a harder search put some charge over 0.1 eV lower in r²SCAN in 18 of 70 random defects, by 0.55 eV on average (19% of those formation energies) and up to 1.3. After two, a third round did so in 8 of 50 others, by 0.47 eV on average (23% of those formation energies) and up to 1.0. A state with fewer than two unpaired electrons had our DFT code's light search for lower electronic states, and its standard one lowered none of 180 such states. In 139 defects, VASP's r²SCAN levels on the same structures differed by 0.02 eV on average (0.8% of the first layer's HSE06 gap).", "notes": ["In HSE06 these atoms have left their sites in the clean stack, by up to 4.3 Å: in charge +1, 0 and −1, C14; in charge −2, O271; in charge −3, La283 and O271. The energies and levels of such a charge include that rearrangement.", "A cell of twice the area moves HSE06's energy of charge −2 by -0.53 eV and −3 by -0.52 eV, so the values aren't converged to better than that.", "In a cell of twice the area, charge −3 relaxed to other bonds, which is part of its change there.", "In charge −3 it lies 2.8 Å into the amorphous SiO₂ from interface 2, the C face, (000-1), of 4H-SiC under SiO₂.", "At a level outside the gap of 4H-SiC, one of the two charges would in time give its carrier to those bands. It stays at the defect here, since this thin cell's gap is wider or its own atoms hold it."], "conventions": "Edges, levels and orbitals count from each functional's own valence edge of 4H-SiC, where that layer comes nearest to the defect. A formation energy has the Fermi level there, and exchanges atoms with double hcp La and Si. A solid element has its r²SCAN structure, a dense k-mesh, and no spin unless it's Cr, Mn, Fe, Co or Ni. A hybrid's energy for a metal is a doubtful zero, as the program often warned there of an unstable state, and its search lowered Co and Ni by 0.1 to 0.3 eV an atom. Atoms keep their numbers in the clean stack. The near atoms' places count from the defect's centre, with z across the layers. Each is at its periodic image nearest that, so a bond may cross the cell's edge. An IAO charge is an atom's charge in our DFT code's intrinsic atomic orbitals. A distortion includes any shift of whole layers against each other, which so small a cell can exaggerate.", "the_site_in_the_clean_stack_in_HSE06": {"atoms": [{"atom": "Si28", "bonds_angstrom": ["C 1.874", "C 1.875", "C 1.882", "C 1.907"], "bond_angles_degrees": [106.0, 107.9, 110.0, 110.2, 110.8, 112.0], "iao_charge": 1.06}]}, "band_edges_eV": {"HSE06": {"4H-SiC": {"valence": 0.0, "conduction": 3.13}, "amorphous SiO₂": {"valence": -2.36, "conduction": 5.11}}, "HISS": {"4H-SiC": {"valence": 0.0, "conduction": 3.67}, "amorphous SiO₂": {"valence": -2.67, "conduction": 5.87}}, "TASK": {"4H-SiC": {"valence": 0.0, "conduction": 2.96}, "amorphous SiO₂": {"valence": -2.12, "conduction": 6.38}}, "r²SCAN": {"4H-SiC": {"valence": 0.0, "conduction": 2.6}, "amorphous SiO₂": {"valence": -1.92, "conduction": 4.44}}, "G₀W₀ from HSE06, in the bulk crystal, on HSE06's scale, with no like correction to the defect's levels": {"known_error": "G₀W₀'s edges aren't shown to be better than the hybrids'. It has no vertex terms or vibrations, its gap of Si is 1.41 eV, or 26% over the 1.12 measured at room temperature, and a start from r²SCAN made seven crystals' gaps 6 to 15% narrower.", "4H-SiC": {"valence": -0.68, "conduction": 3.01}}}, "lowest held charges as the Fermi level rises through the gap of 4H-SiC": {"HSE06": ["+1", "0", "−1", "−3"], "HISS": ["+1", "0", "−1", "−3"], "TASK": ["+1", "0", "−1", "−3"], "r²SCAN": ["+1", "0", "−1", "−3"]}, "charge_transition_levels": [{"charges": "+1/0", "eV": {"HSE06": 0.8, "HISS": 0.9, "TASK": 0.65, "r²SCAN": 0.55}, "against 4H-SiC": {"in the gap": ["HSE06", "HISS", "TASK", "r²SCAN"]}, "in_HSE06": {"both_charges_can_be_the_lowest": true, "mass_weighted_distortion_angstrom_root_u": 1.6, "from the edges of 4H-SiC, eV": {"over_valence": 0.8, "under_conduction": 2.33}, "from the edges of amorphous SiO₂, eV": {"over_valence": 3.16, "under_conduction": 4.31}, "at the fixed atoms of charge +1": {"vertical_level_eV": 1.37, "relaxation_energy_eV": 0.57}, "at the fixed atoms of charge 0": {"vertical_level_eV": 0.34, "relaxation_energy_eV": 0.47}, "eV in a cell of twice the area": 0.81}}, {"charges": "0/−1", "eV": {"HSE06": 1.9, "HISS": 2.23, "TASK": 1.68, "r²SCAN": 1.62}, "against 4H-SiC": {"in the gap": ["HSE06", "HISS", "TASK", "r²SCAN"]}, "in_HSE06": {"both_charges_can_be_the_lowest": true, "mass_weighted_distortion_angstrom_root_u": 1.2, "from the edges of 4H-SiC, eV": {"over_valence": 1.9, "under_conduction": 1.24}, "from the edges of amorphous SiO₂, eV": {"over_valence": 4.26, "under_conduction": 3.22}, "at the fixed atoms of charge 0": {"vertical_level_eV": 2.35, "relaxation_energy_eV": 0.45}, "at the fixed atoms of charge −1": {"vertical_level_eV": 1.41, "relaxation_energy_eV": 0.49}, "eV in a cell of twice the area": 1.85}}, {"charges": "−1/−2", "eV": {"HSE06": 3.51, "HISS": 3.85, "TASK": 3.17, "r²SCAN": 2.78}, "against 4H-SiC": {"over the conduction edge": ["HSE06", "HISS", "TASK", "r²SCAN"]}, "in_HSE06": {"both_charges_can_be_the_lowest": false, "note": "The two charges differ in their bonds, so the distortion and any relaxation energy include that rebonding, which may have a barrier.", "from the edges of 4H-SiC, eV": {"over_valence": 3.51, "under_conduction": -0.38}, "from the edges of amorphous SiO₂, eV": {"over_valence": 5.87, "under_conduction": 1.6}, "at the fixed atoms of charge −2": {"vertical_level_eV": 1.51, "relaxation_energy_eV": 2.0}, "eV in a cell of twice the area": 2.95}}, {"charges": "−1/−3", "eV": {"r²SCAN": 2.21}, "against 4H-SiC": {"in the gap": ["HSE06", "HISS", "TASK", "r²SCAN"]}, "in_HSE06": {"both_charges_can_be_the_lowest": true, "mass_weighted_distortion_angstrom_root_u": 47.9, "note": "The two charges differ in their bonds, so the distortion and any relaxation energy include that rebonding, which may have a barrier.", "from the edges of 4H-SiC, eV": {"under_conduction": 0.22}, "from the edges of amorphous SiO₂, eV": {"over_valence": 5.28, "under_conduction": 2.2}, "eV in a cell of twice the area": 2.64}}, {"charges": "−2/−3", "eV": {"HSE06": 2.33, "HISS": 2.83, "TASK": 0.88, "r²SCAN": 1.64}, "against 4H-SiC": {"in the gap": ["HSE06", "HISS", "TASK", "r²SCAN"]}, "in_HSE06": {"both_charges_can_be_the_lowest": false, "mass_weighted_distortion_angstrom_root_u": 39.2, "note": "The two charges differ in their bonds, so the distortion and any relaxation energy include that rebonding, which may have a barrier.", "from the edges of 4H-SiC, eV": {"over_valence": 2.33, "under_conduction": 0.81}, "from the edges of amorphous SiO₂, eV": {"over_valence": 4.68, "under_conduction": 2.79}, "at the fixed atoms of charge −2": {"vertical_level_eV": 3.4}, "eV in a cell of twice the area": 2.34}}], "U = E(q+1) + E(q−1) − 2E(q), in eV, by q": {"+1": {"r²SCAN": 1.24}, "0": {"HSE06": 1.09, "HISS": 1.33, "TASK": 1.03, "r²SCAN": 1.07}, "−1": {"HSE06": 1.62, "HISS": 1.62, "TASK": 1.49, "r²SCAN": 1.16}, "−2": {"HSE06": -1.19, "HISS": -1.01, "TASK": -2.29, "r²SCAN": -1.14}}, "charge_states": [{"charge": "+1", "formation_energy_eV": {"HSE06": 3.99, "HISS": 4.02, "r²SCAN": 4.02}, "in_HSE06": {"net_spin_moment_mu_B": 0, "atoms": [{"atom": "La283", "bonds_angstrom": {"C10": 2.31, "C15": 2.371, "C43": 2.503, "O271": 2.528, "C14": 2.549, "O262": 2.579, "Si25": 2.937, "C9": 3.052}, "iao_charge": 0.7}, {"atom": "C14", "bonds_angstrom": {"C33": 1.396, "Si18": 1.793, "La283": 2.549}, "bond_angles_degrees": [84.5, 120.6, 125.8], "iao_charge": -0.37, "iao_charge_in_the_clean_stack": -0.57}, {"atom": "Si25", "bonds_angstrom": {"C40": 1.8, "C13": 1.836, "C9": 1.906, "La283": 2.937}, "bond_angles_degrees": [74.7, 102.2, 107.4, 108.7, 122.7, 129.3], "iao_charge": 1.01, "iao_charge_in_the_clean_stack": 1.05}, {"atom": "O271", "bonds_angstrom": {"Si214": 1.656, "Si18": 1.659, "La283": 2.528}, "bond_angles_degrees": [87.9, 112.5, 149.8], "iao_charge": -0.84, "iao_charge_in_the_clean_stack": -0.67}, {"atom": "Si18", "bonds_angstrom": {"O271": 1.659, "C14": 1.793, "C4": 1.811, "C3": 1.857}, "bond_angles_degrees": [92.5, 99.4, 101.2, 111.7, 112.1, 134.5], "iao_charge": 1.27, "iao_charge_in_the_clean_stack": 1.04}, {"atom": "C33", "bonds_angstrom": {"C14": 1.396, "Si58": 1.88, "Si51": 1.991, "Si59": 2.023}, "bond_angles_degrees": [96.3, 104.3, 105.0, 111.0, 111.8, 128.1], "iao_charge": -0.68, "iao_charge_in_the_clean_stack": -1.07}], "new_bonds_angstrom": {"C9–La283": 3.05, "C10–La283": 2.31, "C14–C33": 1.4, "C14–La283": 2.55, "C15–La283": 2.37, "Si18–O271": 1.66, "Si25–La283": 2.94, "C43–La283": 2.5, "O262–La283": 2.58, "O271–La283": 2.53}, "broken_bonds_angstrom": {"C14–Si25": 2.29, "C14–O271": 2.67, "Si18–C33": 2.78}, "largest_move_of_a_host_atom_angstrom": {"within 5 Å": 1.63, "beyond": 0.23}, "localised_orbitals": [{"eV": 1.27, "spin": "both", "filling": 0.0, "share_on_the_near_atoms": 0.58, "largest_shares": {"C14": 0.35, "C33": 0.1, "Si59": 0.06, "La283": 0.06}}], "included_correction_for_periodic_images_eV": 0.16, "near_atoms_angstrom": {"La283": [-0.03, -0.03, 0.04], "C10": [-2.32, -0.15, -0.26], "C15": [0.12, 2.32, -0.25], "O271": [1.83, -0.75, -1.51], "O262": [-0.67, 0.64, -2.36], "C43": [-0.37, 0.29, 2.5], "C14": [2.08, -0.94, 1.14], "Si18": [2.91, -0.31, -0.33], "Si25": [0.73, -2.76, 0.81], "Si196": [-2.19, -0.02, -2.08], "Si204": [-0.07, 2.23, -2.04], "C9": [-1.0, 0.01], "Si23": [-2.49, -1.83, 0.46], "Si30": [1.78, 2.59, 0.48], "H184": [-0.92, -2.98, -1.08], "Si59": [1.27, 0.81, 3.07], "C4": [3.14, 1.48, -0.26], "C33": [2.55, -0.61, 2.41], "C40": [0.5, -2.73, 2.59], "Si214": [2.47, -1.86, -2.57], "C13": [1.87, -3.93, -0.03], "C3": [4.05, -1.77, -0.41], "Si58": [2.2, -2.28], "Si51": [4.36, 0.06]}}, "change of HSE06's formation energy in a cell of twice the area, eV": 0.07, "higher_forms_without_the_electronic_search": {"r²SCAN": [{"eV_higher": 0.5, "net_spin_moment_mu_B": 0, "new_bonds_angstrom": {"C10–La283": 2.34, "C14–C40": 1.42, "C14–La283": 2.5, "C15–La283": 2.31, "Si18–La283": 2.91, "Si25–O271": 1.7, "C43–La283": 2.47, "O262–La283": 2.67, "O271–La283": 2.49}, "broken_bonds_angstrom": {"C14–O271": 2.61, "Si25–C40": 2.78}}, {"eV_higher": 0.57, "net_spin_moment_mu_B": 0, "new_bonds_angstrom": {"C9–La283": 3.22, "C10–La283": 2.27, "C14–La283": 2.27, "C15–La283": 2.32, "C43–La283": 2.44, "O262–La283": 2.67}}]}}, {"charge": "0", "formation_energy_eV": {"HSE06": 4.79, "HISS": 4.93, "r²SCAN": 4.57}, "in_HSE06": {"net_spin_moment_mu_B": 1, "atoms": [{"atom": "La283", "bonds_angstrom": {"C10": 2.334, "C15": 2.364, "C14": 2.506, "O271": 2.526, "C43": 2.54, "O262": 2.563, "C9": 3.056}, "iao_charge": 0.71}, {"atom": "C14", "bonds_angstrom": {"C33": 1.491, "Si18": 1.778, "Si25": 2.076, "La283": 2.506}, "bond_angles_degrees": [79.3, 84.5, 113.8, 118.2, 123.1, 125.0], "iao_charge": -0.55, "iao_charge_in_the_clean_stack": -0.57}, {"atom": "O271", "bonds_angstrom": {"Si214": 1.644, "Si18": 1.671, "La283": 2.526}, "bond_angles_degrees": [86.0, 112.8, 151.5], "iao_charge": -0.85, "iao_charge_in_the_clean_stack": -0.67}, {"atom": "Si18", "bonds_angstrom": {"O271": 1.671, "C14": 1.778, "C4": 1.837, "C3": 1.847}, "bond_angles_degrees": [97.9, 99.4, 101.1, 108.4, 113.3, 132.1], "iao_charge": 1.26, "iao_charge_in_the_clean_stack": 1.04}, {"atom": "C33", "bonds_angstrom": {"C14": 1.491, "Si58": 1.856, "Si59": 1.914, "Si51": 1.96}, "bond_angles_degrees": [91.2, 106.5, 107.2, 108.9, 114.1, 128.5], "iao_charge": -0.76, "iao_charge_in_the_clean_stack": -1.07}], "new_bonds_angstrom": {"C9–La283": 3.06, "C10–La283": 2.33, "C14–C33": 1.49, "C14–La283": 2.51, "C15–La283": 2.36, "Si18–O271": 1.67, "C43–La283": 2.54, "O262–La283": 2.56, "O271–La283": 2.53}, "broken_bonds_angstrom": {"C14–O271": 2.66, "Si18–C33": 2.74}, "largest_move_of_a_host_atom_angstrom": {"within 5 Å": 1.56, "beyond": 0.24}, "hirshfeld_spins": {"C14": 0.43, "La283": 0.09, "C33": 0.07}, "hyperfine_couplings_MHz": [{"atom": "C14", "isotope": "C-13", "isotropic": 71.2, "principal_values": [14.3, 17.5, 181.8]}, {"atom": "La283", "isotope": "La-139", "isotropic": 39.3, "principal_values": [-18.5, -15.5, 151.9]}, {"atom": "Si59", "isotope": "Si-29", "isotropic": -83.2, "principal_values": [-99.5, -75.5, -74.6]}, {"atom": "C3", "isotope": "C-13", "isotropic": 47.2, "principal_values": [41.0, 42.3, 58.4]}], "localised_orbitals": [{"eV": 0.31, "spin": "down", "filling": 1.0, "share_on_the_near_atoms": 0.63, "largest_shares": {"C10": 0.3, "C15": 0.11, "La283": 0.07}}, {"eV": 0.57, "spin": "up", "filling": 1.0, "share_on_the_near_atoms": 0.64, "largest_shares": {"C10": 0.22, "C14": 0.19, "La283": 0.07, "C33": 0.05}}, {"eV": 2.24, "spin": "down", "filling": 0.0, "share_on_the_near_atoms": 0.64, "largest_shares": {"C14": 0.4, "La283": 0.07, "C33": 0.07}}], "included_correction_for_periodic_images_eV": -0.01, "near_atoms_angstrom": {"La283": [0.0, 0.0, 0.0], "C10": [-2.32, -0.14, -0.25], "C15": [0.12, 2.35, -0.25], "C14": [1.98, -1.04, 1.13], "O271": [1.86, -0.78, -1.52], "C43": [-0.37, 0.29, 2.5], "O262": [-0.68, 0.67, -2.38], "Si18": [2.89, -0.41, -0.26], "Si25": [0.78, -2.71, 0.84], "Si196": [-2.19, -0.02, -2.06], "Si204": [-0.07, 2.25, -2.04], "C9": [-0.97, -2.9, 0.04], "Si23": [-2.47, -1.82, 0.46], "Si30": [1.78, 2.58, 0.5], "H184": [-0.88, -2.95, -1.05], "Si59": [1.29, 0.77, 3.07], "C4": [3.11, 1.42, -0.22], "C33": [2.5, -0.58, 2.45], "Si214": [2.51, -1.87, -2.57], "Si58": [2.21, -2.25, 3.19], "C3": [4.1, -1.79, -0.43], "Si51": [4.31, 0.02, 2.9]}}, "change of HSE06's formation energy in a cell of twice the area, eV": 0.08, "higher_forms_without_the_electronic_search": {"r²SCAN": [{"eV_higher": 0.43, "net_spin_moment_mu_B": 1, "new_bonds_angstrom": {"C4–La283": 3.16, "C10–La283": 2.34, "C14–C40": 1.49, "C14–La283": 2.5, "C15–La283": 2.34, "Si25–O271": 1.71, "C43–La283": 2.51, "O262–La283": 2.63, "O271–La283": 2.48}, "broken_bonds_angstrom": {"C14–O271": 2.61, "Si25–C40": 2.77}}, {"eV_higher": 0.54, "net_spin_moment_mu_B": 1, "new_bonds_angstrom": {"C10–La283": 2.3, "C14–La283": 2.29, "C15–La283": 2.32, "C43–La283": 2.44, "O262–La283": 2.67}}, {"eV_higher": 1.38, "net_spin_moment_mu_B": 1, "new_bonds_angstrom": {"C10–La283": 2.37, "C14–Si214": 1.83, "C15–La283": 2.32, "Si25–O271": 1.71, "C43–La283": 2.35, "O262–La283": 2.79, "O271–La283": 2.32}, "broken_bonds_angstrom": {"C14–Si25": 2.67, "Si214–O271": 2.61}}, {"eV_higher": 1.71, "net_spin_moment_mu_B": 1, "new_bonds_angstrom": {"C10–La283": 2.29, "C14–Si214": 1.83, "C15–La283": 2.41, "Si18–O271": 1.7, "C43–La283": 2.35, "O262–La283": 2.83, "O271–La283": 2.31}, "broken_bonds_angstrom": {"C14–Si18": 2.59, "Si214–O271": 2.43}}, {"eV_higher": 2.4, "net_spin_moment_mu_B": 1, "new_bonds_angstrom": {"C9–La283": 3.14, "C10–La283": 2.3, "C14–La283": 2.19, "C15–La283": 2.36, "C43–La283": 2.59, "O262–La283": 2.65, "O271–La283": 2.34}, "broken_bonds_angstrom": {"C14–O271": 2.24}}]}}, {"charge": "−1", "formation_energy_eV": {"HSE06": 6.69, "HISS": 7.16, "r²SCAN": 6.18}, "in_HSE06": {"net_spin_moment_mu_B": 0, "atoms": [{"atom": "La283", "bonds_angstrom": {"C10": 2.364, "C15": 2.369, "C14": 2.495, "O271": 2.527, "C43": 2.563, "O262": 2.571, "C9": 3.069}, "iao_charge": 0.7}, {"atom": "C14", "bonds_angstrom": {"C33": 1.562, "Si18": 1.748, "Si25": 1.907, "La283": 2.495}, "bond_angles_degrees": [82.7, 84.3, 108.6, 119.2, 120.0, 128.6], "iao_charge": -0.84, "iao_charge_in_the_clean_stack": -0.57}, {"atom": "O271", "bonds_angstrom": {"Si214": 1.632, "Si18": 1.688, "La283": 2.527}, "bond_angles_degrees": [84.5, 113.0, 153.3], "iao_charge": -0.86, "iao_charge_in_the_clean_stack": -0.67}, {"atom": "Si18", "bonds_angstrom": {"O271": 1.688, "C14": 1.748, "C3": 1.839, "C4": 1.869}, "bond_angles_degrees": [98.9, 101.6, 102.8, 105.2, 114.8, 129.2], "iao_charge": 1.25, "iao_charge_in_the_clean_stack": 1.04}, {"atom": "C33", "bonds_angstrom": {"C14": 1.562, "Si58": 1.834, "Si59": 1.871, "Si51": 1.934}, "bond_angles_degrees": [85.9, 108.0, 108.2, 108.7, 115.7, 128.9], "iao_charge": -0.78, "iao_charge_in_the_clean_stack": -1.07}], "new_bonds_angstrom": {"C9–La283": 3.07, "C10–La283": 2.36, "C14–C33": 1.56, "C14–La283": 2.49, "C15–La283": 2.37, "Si18–O271": 1.69, "C43–La283": 2.56, "O262–La283": 2.57, "O271–La283": 2.53}, "broken_bonds_angstrom": {"C14–O271": 2.66, "Si18–C33": 2.69}, "largest_move_of_a_host_atom_angstrom": {"within 5 Å": 1.53, "beyond": 0.25}, "localised_orbitals": [{"eV": 0.72, "spin": "both", "filling": 1.0, "share_on_the_near_atoms": 0.59, "largest_shares": {"C10": 0.2, "C15": 0.12, "C14": 0.07, "La283": 0.06}}, {"eV": 1.6, "spin": "both", "filling": 1.0, "share_on_the_near_atoms": 0.65, "largest_shares": {"C14": 0.35, "C10": 0.08, "La283": 0.07, "C33": 0.06}}], "included_correction_for_periodic_images_eV": 0.06, "near_atoms_angstrom": {"La283": [0.03, 0.02, -0.01], "C10": [-2.32, -0.15, -0.24], "C15": [0.12, 2.37, -0.25], "C14": [1.93, -1.13, 1.13], "O271": [1.88, -0.82, -1.51], "C43": [-0.37, 0.29, 2.51], "O262": [-0.69, 0.68, -2.39], "Si18": [2.88, -0.5, -0.19], "Si25": [0.84, -2.67, 0.87], "Si196": [-2.19, -0.02, -2.04], "Si204": [-0.07, 2.25], "C9": [-0.95, -2.89, 0.06], "Si23": [-2.45, -1.82, 0.46], "Si30": [1.79, 2.57, 0.51], "H184": [-0.86, -2.93, -1.04], "C4": [3.09, 1.36, -0.18], "Si59": [1.3, 0.77, 3.07], "C33": [2.48, -0.55, 2.47], "Si214": [2.53, -1.88, -2.57], "Si58": [2.22, -2.23, 3.16], "C3": [4.14, -1.81, -0.46], "Si51": [4.29, 0.0, 2.9]}}, "change of HSE06's formation energy in a cell of twice the area, eV": 0.03, "higher_forms_without_the_electronic_search": {"r²SCAN": [{"eV_higher": 0.39, "net_spin_moment_mu_B": 0, "new_bonds_angstrom": {"C4–La283": 3.17, "C10–La283": 2.35, "C14–C40": 1.56, "C14–La283": 2.5, "C15–La283": 2.37, "Si25–O271": 1.73, "C43–La283": 2.54, "O262–La283": 2.63, "O271–La283": 2.48}, "broken_bonds_angstrom": {"C14–O271": 2.61, "Si25–C40": 2.72}}, {"eV_higher": 0.64, "net_spin_moment_mu_B": 0, "new_bonds_angstrom": {"C10–La283": 2.32, "C14–La283": 2.27, "C15–La283": 2.34, "C43–La283": 2.46, "O262–La283": 2.7, "O271–La283": 2.44}}, {"eV_higher": 1.17, "net_spin_moment_mu_B": 0, "new_bonds_angstrom": {"C10–La283": 2.41, "C14–Si214": 1.88, "C14–La283": 2.22, "C15–La283": 2.4, "C43–La283": 2.98, "Si204–O271": 1.57, "O262–La283": 2.28, "O271–La283": 2.41}, "broken_bonds_angstrom": {"C14–O271": 3.21, "Si204–O262": 2.76, "Si214–O271": 3.14}}, {"eV_higher": 1.55, "net_spin_moment_mu_B": 0, "new_bonds_angstrom": {"C9–La283": 3.08, "C10–La283": 2.28, "C14–Si214": 2.02, "C14–La283": 2.15, "C15–La283": 2.36, "C43–La283": 2.61, "Si204–O271": 1.8, "O262–La283": 2.51, "O271–La283": 2.51}, "broken_bonds_angstrom": {"C14–O271": 2.6}}, {"eV_higher": 1.73, "net_spin_moment_mu_B": 0, "new_bonds_angstrom": {"C10–La283": 2.31, "C14–Si214": 1.78, "C14–La283": 2.41, "C15–La283": 2.41, "Si18–O271": 1.67, "C43–La283": 2.4, "O262–La283": 2.8, "O271–La283": 2.27}, "broken_bonds_angstrom": {"C14–Si18": 2.61, "Si214–O271": 2.36}}]}}, {"charge": "−2", "formation_energy_eV": {"HSE06": 10.2, "HISS": 11.0, "r²SCAN": 8.96}, "in_HSE06": {"net_spin_moment_mu_B": 1, "atoms": [{"atom": "La283", "bonds_angstrom": {"C14": 2.28, "O262": 2.285, "C15": 2.384, "O271": 2.426, "C10": 2.431, "C43": 2.996}, "iao_charge": 0.74}, {"atom": "C15", "bonds_angstrom": {"Si29": 1.793, "Si30": 1.862, "Si204": 1.918, "La283": 2.384}, "bond_angles_degrees": [81.8, 96.5, 111.2, 113.4, 118.2, 124.2], "iao_charge": -0.9, "iao_charge_in_the_clean_stack": -1.12}, {"atom": "C14", "bonds_angstrom": {"Si18": 1.812, "Si25": 1.816, "Si214": 1.832, "La283": 2.28}, "bond_angles_degrees": [101.8, 105.6, 107.1, 110.7, 114.8, 115.9], "iao_charge": -1.09, "iao_charge_in_the_clean_stack": -0.57}, {"atom": "O271", "bonds_angstrom": {"Si204": 1.556, "La283": 2.426}, "bond_angles_degrees": [88.1], "iao_charge": -0.92, "iao_charge_in_the_clean_stack": -0.67}, {"atom": "Si204", "bonds_angstrom": {"O271": 1.556, "O282": 1.611, "O233": 1.619, "C15": 1.918}, "bond_angles_degrees": [99.8, 104.6, 108.3, 108.9, 111.2, 123.3], "iao_charge": 1.64, "iao_charge_in_the_clean_stack": 1.67}, {"atom": "O262", "bonds_angstrom": {"Si196": 1.556, "La283": 2.285}, "bond_angles_degrees": [97.1], "iao_charge": -0.83, "iao_charge_in_the_clean_stack": -0.88}, {"atom": "Si214", "bonds_angstrom": {"O261": 1.623, "O242": 1.655, "O256": 1.674, "C14": 1.832}, "bond_angles_degrees": [98.1, 102.3, 102.4, 104.7, 119.0, 132.1], "iao_charge": 1.64, "iao_charge_in_the_clean_stack": 1.79}], "new_bonds_angstrom": {"C10–La283": 2.43, "C14–Si214": 1.83, "C14–La283": 2.28, "C15–La283": 2.38, "C43–La283": 3.0, "Si204–O271": 1.56, "O262–La283": 2.29, "O271–La283": 2.43}, "broken_bonds_angstrom": {"C14–O271": 3.28, "Si204–O262": 2.83, "Si214–O271": 3.18}, "largest_move_of_a_host_atom_angstrom": {"within 5 Å": 2.31, "beyond": 0.68}, "hirshfeld_spins": {"C15": 0.44, "La283": 0.13}, "hyperfine_couplings_MHz": [{"atom": "La283", "isotope": "La-139", "isotropic": 108.2, "principal_values": [17.1, 24.2, 283.3]}, {"atom": "C15", "isotope": "C-13", "isotropic": 56.5, "principal_values": [-0.1, 0.3, 169.3]}, {"atom": "C1", "isotope": "C-13", "isotropic": 29.4, "principal_values": [23.8, 24.0, 40.5]}, {"atom": "C14", "isotope": "C-13", "isotropic": 20.5, "principal_values": [11.4, 11.6, 38.6]}], "localised_orbitals": [{"eV": 1.35, "spin": "down", "filling": 1.0, "share_on_the_near_atoms": 0.7, "largest_shares": {"C14": 0.33, "C10": 0.1, "La283": 0.09, "C3": 0.05}}, {"eV": 1.42, "spin": "up", "filling": 1.0, "share_on_the_near_atoms": 0.72, "largest_shares": {"C14": 0.22, "C10": 0.19, "La283": 0.1, "C15": 0.09}}, {"eV": 1.75, "spin": "down", "filling": 1.0, "share_on_the_near_atoms": 0.73, "largest_shares": {"C10": 0.39, "La283": 0.1, "C14": 0.08}}, {"eV": 1.81, "spin": "up", "filling": 1.0, "share_on_the_near_atoms": 0.72, "largest_shares": {"C10": 0.31, "C14": 0.14, "La283": 0.1, "C7": 0.05}}, {"eV": 3.15, "spin": "down", "filling": 0.0, "share_on_the_near_atoms": 0.75, "largest_shares": {"C15": 0.44, "La283": 0.11, "C14": 0.07}}], "included_correction_for_periodic_images_eV": 0.43, "near_atoms_angstrom": {"La283": [-0.05, 0.32, -0.63], "C14": [1.49, -1.34, -0.39], "C43": [-0.26, 0.33, 2.36], "C10": [-2.39, -0.25, -0.33], "C15": [0.26, 2.68, -0.42], "Si25": [0.68, -2.7, 0.5], "O262": [-1.04, 0.17, -2.68], "Si18": [2.81, -0.5, 0.53], "O271": [1.32, 1.25, -2.41], "Si23": [-2.46, -1.87, 0.4], "C9": [-1.07, -3.05, -0.08], "Si30": [1.88, 2.6, 0.5], "Si196": [-2.43, -0.33, -2.18], "C4": [3.08, 1.28, -0.02], "Si59": [1.4, 0.79, 2.96], "H184": [-1.06, -3.09, -1.18], "Si204": [0.46, 2.55, -2.32], "Si214": [2.23, -1.78, -2.01], "Si29": [-1.14, 3.45, 0.4], "O233": [-1.0, 2.69, -2.99], "O242": [1.33, -3.06, -2.55], "O261": [2.45, -0.92, -3.37], "O256": [3.8, -2.05, -1.5], "O282": [1.28, 3.82, -2.85]}}, "change of HSE06's formation energy in a cell of twice the area, eV": -0.53, "higher_forms_without_the_electronic_search": {"r²SCAN": [{"eV_higher": 0.45, "net_spin_moment_mu_B": 1, "new_bonds_angstrom": {"C10–La283": 2.33, "C14–Si214": 1.96, "C14–La283": 2.24, "C15–La283": 2.34, "C43–La283": 2.56, "Si204–O271": 1.76, "O262–La283": 2.5, "O271–La283": 2.61}, "broken_bonds_angstrom": {"C14–O271": 2.6}}]}}, {"charge": "−3", "formation_energy_eV": {"HSE06": 12.53, "HISS": 13.84, "r²SCAN": 10.6}, "in_HSE06": {"net_spin_moment_mu_B": 0, "atoms": [{"atom": "La283", "bonds_angstrom": {"O262": 2.103, "O271": 2.127, "O261": 2.535, "O249": 2.76, "O242": 2.822}, "iao_charge": 1.22}, {"atom": "C14", "bonds_angstrom": {"Si214": 1.77, "Si18": 1.818, "Si25": 1.825}, "bond_angles_degrees": [100.2, 108.0, 108.6], "iao_charge": -1.17, "iao_charge_in_the_clean_stack": -0.57}, {"atom": "O271", "bonds_angstrom": {"Si204": 1.615, "La283": 2.127}, "bond_angles_degrees": [137.2], "iao_charge": -0.79, "iao_charge_in_the_clean_stack": -0.67}, {"atom": "Si204", "bonds_angstrom": {"O271": 1.615, "O233": 1.649, "O282": 1.659, "C15": 1.777}, "bond_angles_degrees": [100.2, 100.8, 108.2, 109.7, 112.0, 123.4], "iao_charge": 1.59, "iao_charge_in_the_clean_stack": 1.67}, {"atom": "O262", "bonds_angstrom": {"Si196": 1.606, "La283": 2.103}, "bond_angles_degrees": [107.0], "iao_charge": -0.77, "iao_charge_in_the_clean_stack": -0.88}, {"atom": "Si214", "bonds_angstrom": {"O256": 1.649, "O261": 1.704, "O242": 1.709, "C14": 1.77}, "bond_angles_degrees": [93.2, 98.8, 107.8, 110.9, 120.1, 125.9], "iao_charge": 1.51, "iao_charge_in_the_clean_stack": 1.79}], "new_bonds_angstrom": {"C14–Si214": 1.77, "Si204–O271": 1.62, "O242–La283": 2.82, "O249–La283": 2.76, "O261–La283": 2.53, "O262–La283": 2.1, "O271–La283": 2.13}, "broken_bonds_angstrom": {"C14–O271": 3.22, "Si204–O262": 3.05, "Si214–O271": 3.24}, "largest_move_of_a_host_atom_angstrom": {"within 5 Å": 2.32, "beyond": 0.4}, "localised_orbitals": [{"eV": 2.76, "spin": "both", "filling": 1.0, "share_on_the_near_atoms": 0.38, "largest_shares": {"C14": 0.31, "C43": 0.23}}, {"eV": 3.07, "spin": "both", "filling": 1.0, "share_on_the_near_atoms": 0.49, "largest_shares": {"C10": 0.35, "C43": 0.13, "C14": 0.07}}], "included_correction_for_periodic_images_eV": 0.85, "near_atoms_angstrom": {"C14": [1.32, -1.16, -0.5], "C15": [0.22, 2.23, -0.29], "C10": [-2.23, -0.14, -0.43], "C43": [-0.26, 0.34, 2.54], "Si25": [0.65, -2.57, 0.43], "Si18": [2.68, -0.42, 0.46], "Si23": [-2.37, -1.77, 0.33], "Si204": [0.3, 2.2, -2.06], "Si30": [1.78, 2.52, 0.5], "O271": [0.8, 0.92, -2.91], "C9": [-1.09, -3.07, -0.09], "Si196": [-2.55, -0.2, -2.19], "Si59": [1.4, 0.81, 2.98], "C4": [3.12, 1.33, -0.01], "Si214": [2.23, -1.8, -1.88], "H184": [-1.08, -3.13, -1.18], "La283": [-0.04, -0.86, -3.7], "O262": [-1.72, 0.38, -3.44], "O249": [-2.39, -1.82, -2.6], "O233": [-1.14, 2.71, -2.69], "O242": [1.32, -3.06, -2.57], "O261": [2.46, -1.02, -3.38], "O282": [1.33, 3.37, -2.65], "O256": [3.81, -2.05, -1.48]}}, "change of HSE06's formation energy in a cell of twice the area, eV": -0.52, "higher_forms_without_the_electronic_search": {"r²SCAN": [{"eV_higher": 1.57, "net_spin_moment_mu_B": 0, "new_bonds_angstrom": {"C10–La283": 2.36, "C14–Si214": 1.89, "C14–La283": 2.27, "C15–La283": 2.33, "C43–La283": 2.53, "Si204–O271": 1.7, "O262–La283": 2.51, "O271–La283": 2.77}, "broken_bonds_angstrom": {"C14–O271": 2.6}}]}}], "to_add_to_HSE06's_formation_energies_eV": {"with Si from 4H-SiC that is in equilibrium with the element C": -0.55}, "charges_tried_and_not_held": {"HSE06": {"+2": "the charge or a change of bonds went elsewhere in the stack"}, "r²SCAN": {"+4": "a hole lay in the stack's own filled states, wholly or in part", "+3": "a hole lay in the stack's own filled states, wholly or in part"}}, "agreement_of_the_functionals": {"formation_energies_of_one_sign": "5 of 5"}, "run_times": ["r²SCAN relaxation in our DFT code (282 atoms): 48 s on 16 vCPUs (AMD EPYC).", "search of the defect's forms with the learned potential PET-MAD, 2 runs (282 atoms): 344 to 425 s each on 16 vCPUs (AMD EPYC, Intel Xeon).", "r²SCAN single point with a search for lower states in our DFT code (282 atoms): 100 s on 16 vCPUs (AMD EPYC).", "r²SCAN rough single points on the proposed forms in our DFT code, 3 runs (282 atoms): 40 to 127 s each on 16 vCPUs (AMD EPYC 9755).", "r²SCAN relaxation in our DFT code, 43 runs (282 atoms): 11 to 39 s each on one H100.", "relaxations with a learned potential, and not DFT, 10 runs (282 atoms): 8 to 18 s each on one shared H100.", "r²SCAN single point with a search for lower states in our DFT code, 9 runs (282 atoms): 13 to 23 s each on one H100.", "HSE06 relaxation in our DFT code (282 atoms): 221 s on 16 vCPUs (AMD EPYC).", "HSE06 single point with a search for lower states in our DFT code (282 atoms): 29 s on one H200.", "HSE06 relaxation in our DFT code, 12 runs (282 to 564 atoms): 17 to 88 s each on one H100.", "HSE06 single point with a search for lower states in our DFT code, 11 runs (282 atoms): 32 to 72 s each on one H100.", "HISS single point with a search for lower states in our DFT code, 5 runs (282 atoms): 49 to 67 s each on one H100.", "HISS single point with a search for lower states in our DFT code (282 atoms): 53 s on one H200.", "TASK single point with a search for lower states in our DFT code, 5 runs (282 atoms): 12 to 19 s each on one H100.", "TASK single point with a search for lower states in our DFT code (282 atoms): 84 s on 16 vCPUs (AMD EPYC).", "HSE06 relaxation in our DFT code (564 atoms): 32 s on one H200."]}